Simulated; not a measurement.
{"formula": "Cs6I2Br3", "space_group": "C2/m", "property": "orbital make-up of the electronic states", "method": {"name": "r²SCAN+rVV10, with Löwdin's projections of the states", "program": "our DFT code", "known_error": "In our tests on 61 crystals, our DFT code and VASP agreed within 0.05 eV on a centre and 1 point on a share nine times in ten, but another choice of orbitals often changes a share by 10 to 60% of itself, and typically moves a centre by 0.1 eV, or by 0.3 for an early metal's d and 0.7 for a metal's p."}, "notes": ["Our DFT code projects the states on free atoms' orbitals, made orthogonal by Löwdin's method, and our own script averages over energy, so counts and shares are approximate.", "A shell's centre is the mean energy of the middle 80% of its filled states, over all its element's atoms, and its marks are the means around their 10% and 90% points. Its count includes its share of the bonds, so a formally empty shell has one too.", "Energies are from the valence-band top, and states are counted down to −17 eV. A shell may have gaps between its marks, so its centre is a mean and needn't be a level. Weight in a distant band can pull a mark far out, and the centre too.", "The shares of the highest filled and the lowest empty state are means over any states that are degenerate with them. Those within 0.3 eV can differ, since a flatter band nearby can outweigh that state.", "The empty d shell of Cs isn't projected on, so the other atoms' shares take in part of that weight.", "These states are calculated without spin–orbit coupling, which would split Br 4p, Cs 5p and I 5p.", "The remaining notes are on the crystal's structure and ground state.", "r²SCAN+rVV10 can choose the wrong magnetic order, or give one to a crystal that really has none."], "caution": "Some of these results are doubtful; see the notes after them.", "values": {"filled_shells": {"Cs 5p": {"electrons_per_atom": 6.0, "centre_eV": -10.66, "lower_mark_eV": -10.8, "upper_mark_eV": -10.6}, "I 5p": {"electrons_per_atom": 5.8, "centre_eV": -4.12, "lower_mark_eV": -4.4, "upper_mark_eV": -4.0}, "Br 4p": {"electrons_per_atom": 5.8, "centre_eV": -4.64, "lower_mark_eV": -4.8, "upper_mark_eV": -4.5}}, "shares_within_0.3_eV_of_the_valence_band_top_percent": {"Br 4p": 2, "I 5p": 2, "the rest": 96}, "shares_within_0.3_eV_of_the_conduction_band_bottom_percent": {"I 5p": 2, "Br 4p": 2, "the rest": 96}, "shares_of_the_highest_filled_state_percent": {"Br 4p": 3, "I 5p": 3, "the rest": 95}, "shares_of_the_lowest_empty_state_percent": {"Br 4p": 2, "I 5p": 1, "the rest": 97}}, "structure": {"cell": {"a": 9.099, "b": 15.746, "c": 9.078, "beta": 109.59}, "sites": [["Cs", "4i", 0.2619, 0, 0.2666], ["Cs", "8j", 0.2491, 0.1633, 0.7362], ["I", "4g", 0, 0.1658, 0], ["Br", "2c", 0, 0, 0.5], ["Br", "4h", 0, 0.3299, 0.5]], "relaxed_in": "r²SCAN+rVV10", "starting_structure": "a calculated one from the Alexandria database"}, "ground_state": {"method": "r²SCAN+rVV10", "program": "our DFT code", "energy_above_hull_meV_per_atom": 58, "magnetic_order": "antiferromagnetic"}, "notes_on_the_results": {"notes": ["The highest energy at which Cs 5p holds most of the states is −10.52 eV, and the next band begins 5.60 eV above that.", "The rest of the states lies in shells that aren't named, such as most elements' outer s, or in no orbital, as between the atoms. At the valence-band top and conduction-band bottom it is so large that the named shells are a poor description. Most metals' empty p shells aren't projected on, so their neighbours' counts and shares take in part of that weight.", "The remaining notes are on the crystal's structure and ground state.", "Each spin is spread over several atoms or lies between them. The spin density's absolute value adds up to 0.94 μB per formula unit, and the moments within atomic spheres, without their signs, to 0.10. The state that counts as parallel spins has a net moment of 1.00 μB per formula unit."]}, "run_times": {"this_property": ["Our DFT code, r²SCAN+rVV10 single point with density of states (22 atoms, 36 k-points, 210-point k-mesh for the density of states, spin-polarised): 14 min on 16 vCPUs (Intel Xeon)."]}}